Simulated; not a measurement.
{"formula": "Ni2ZnGa", "space_group": "P4/mmm", "property": "electric field gradients and quadrupole couplings", "method": {"name": "r²SCAN", "program": "our DFT code", "known_error": "In our tests on 74 crystals, 83 quadrupole couplings of various elements lay typically 10% from the measured ones, and within 25% four times in five, though small ones can be far off."}, "notes": ["The gradients are for atoms at rest. Vzz is the tensor's principal value of largest size. A coupling is the size of eQVzz/h, for the isotope's tabulated quadrupole moment Q (Stone, IAEA, INDC(NDS)-0833, 2021).", "The gradient at Ni is less sure than the known error says. In our repeats of gradients over 0.3 × 10²¹ V/m² that passed our other checks, our DFT code's and VASP's sizes differed by over a quarter at 17 of 48 sites of Ni and 12 of 44 of Ir, against 4% of all others."], "caution": "Some of these results are doubtful; see the notes after them.", "structure": {"cell": {"a": 3.847, "c": 3.175}, "sites": [["Ni", "2e", 0, 0.5, 0.5], ["Zn", "1a", 0, 0, 0], ["Ga", "1c", 0.5, 0.5, 0]], "relaxed_in": "r²SCAN", "starting_structure": "a calculated one from the Open Quantum Materials Database"}, "values": {"sites": {"Ni": {"Vzz_1e21_V_per_m2": -2.19, "asymmetry": 0.23, "isotope": "61Ni", "quadrupole_coupling_size_MHz": 8.56, "highest_NQR_line_MHz": 4.32}, "Zn": {"Vzz_1e21_V_per_m2": -2.1, "asymmetry": 0.0, "isotope": "67Zn", "quadrupole_coupling_size_MHz": 6.19, "highest_NQR_line_MHz": 1.86}, "Ga": {"Vzz_1e21_V_per_m2": -0.4, "asymmetry": 0.0, "Vzz_axis": "along c", "isotope": "69Ga", "quadrupole_coupling_size_MHz": 1.67, "highest_NQR_line_MHz": 0.837}}}, "ground_state": {"method": "r²SCAN", "program": "our DFT code", "energy_above_hull_meV_per_atom": 11, "magnetic_order": "none"}, "notes_on_the_results": {"notes": ["By Löwdin's projections, Ga's p orbital along the axis of Vzz holds 0.87 electrons, and the two across it 1.00 each on average. These counts move charge from anions to cations, so they compare only between sites with like neighbours, and to about 0.03 electron. In our tests an imbalance of under 0.2 electron followed the gradient poorly.", "At Ni and Zn, a coarser mesh of k-points may change the gradient by up to a quarter, or by 0.04 × 10²¹ V/m² where it is small.", "The remaining notes are on the crystal's structure and ground state.", "Another structure of this formula, one from the Materials Project in space group Fm-3m, lies 8 meV per atom below the crystal."]}, "run_times": {"this_property": ["Our DFT code, r²SCAN single point with electric field gradients (4 atoms, 21,168 k-points): 19 s on 16 vCPUs (Intel Xeon).", "Our DFT code, r²SCAN single point with electric field gradients (4 atoms, 8,100 k-points): 20 s on 4 vCPUs (Intel Xeon).", "Our DFT code, r²SCAN single point (4 atoms, 4,394 k-points): 18 s on 4 vCPUs (Intel Xeon).", "Together these used 7.6 vCPU-minutes."]}}